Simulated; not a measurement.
{"step": "Zn(C2H5)* + RhCl(CO)2* → Zn(C2H5)Cl* + Rh(CO)2*", "face": "Rh(111)", "about": "Part of a network of reactions for the thermal atomic layer deposition of Rh on itself. The slab was cut from the crystal at rev-vdW-DF2's lattice (a = 3.811 Å), and is 6.6 Å thick, with its lowest 50% of atoms held. In rev-vdW-DF2's tests of this slab with Cl, CO and an adatom, a finer k-mesh than the energies' moved an energy of adsorption by up to 0.01 eV (0.6%), a wider cell (where the site was the same) by 0.04 eV (2.1%), and more held layers by 0.06 eV (3.0%), where the percentages are of those energies' mean size. The clean slab has no moment in rev-vdW-DF2, but r²SCAN+rVV10 has a magnetic state that is 3 meV an atom lower, which isn't used.", "method": "Plane-wave PAW DFT in our DFT code. rev-vdW-DF2 made the structures and vibrations, from starts that learned potentials proposed, and r²SCAN+rVV10, optB88-vdW and RPBE are single points on those structures. optB88-vdW is close kin to rev-vdW-DF2, so their agreement shows little, and RPBE has no dispersion, so it binds large fragments too weakly. A star marks what is adsorbed. Each fragment is alone in its cell on a clean face, where a film that grows is crowded and rough. Energies are electronic, with no zero-point energy unless they say so. The slab is Rh64, with its lowest 32 atoms held, in a cell of 1.01 nm² by 25 Å, with a dipole correction. Its k-mesh is 2×2 shifted for structures and 3×3 shifted for energies, which are extrapolated from a Gaussian smearing of 0.2 eV. Each energy had a search for lower electronic states. rev-vdW-DF2's also tested for a magnet, and the other methods have spin only where it found one. Wavenumbers are with the slab held still, so by the reduced mass the stretch of a bond to one of its atoms is too low, by up to about half where that atom is much the lighter. Reactants and products are each at their lowest found, and apart, from runs that aren't among those timed here. For a metal complex that any cycle doses, a whole silane, H2, O2, O3 and N2O, that is only among the forms in which it lands from the gas. Atoms count as bonded within 1.22 times the sum of their covalent radii plus 0.1 Å, and hollows of different stacking aren't told apart.", "search": "The learned potential PET-MAD began 18 scans and 40 guesses with the bonds half made, and refined the lowest, which it also tried at 24 other places. Another learned potential climbed from 32 copies of the lowest tops. DFT tried 4 of the lowest paths, and a lower one may exist. Moves between sites and conformers are taken to be faster than the step. One calculator jumped between all these structures, which is the likely cause of any warning on its trajectory's energy.", "known_errors": ["Against 15 barriers of small molecules on Ru, Rh, Ir and NiAl, derived from measurements (three are those of functionals that match molecular beams, one of them RPBE), the mean absolute error was 0.41 eV (46% of the mean size) in rev-vdW-DF2, 0.50 (55%) in r²SCAN+rVV10, 0.35 (39%) in optB88-vdW and 0.16 (18%) in RPBE. On average rev-vdW-DF2 put the 7 from the gas 0.56 eV (77%) too low, the 5 splittings on the surface 0.29 eV (31%) too low and the 3 recombinations 0.28 eV (22%) too high. In rev-vdW-DF2, 29 differences between them of over 0.2 eV (0.87 on average) were 58% off, and 86% had the right sign. So rev-vdW-DF2 missed our pass mark (0.2 eV and 25%, with differences under 50% off and 85% right in sign). RPBE met it. Trends between faces are barely tested. No measured case had a halogen, a precursor or a large ligand, or was on Mo or a silicide.", "In all 26 whole reactions that were checked against tabulated enthalpies (of metal halides, carbonyls and RuO₄), all four methods put the way from the gaseous precursor to the film too far uphill, by a mean 1.6 to 1.9 eV a molecule (47% to 57% of the mean size). Their spread doesn't show this error, and how it's shared among the steps is unknown.", "A random 162 steps were searched again on PET-MAD alone, about three times as hard and from another seed. In rev-vdW-DF2 its top was over 0.1 eV lower (about 14% of a typical barrier) in 24, and that much higher in 11. Only 10 of the lower ones were converged saddles that lead to the products, and those were at most 0.5 eV lower.", "As a test of the program alone, VASP made r²SCAN+rVV10 single points on the same structures for 1099 steps of smaller fragments without spin. Its barriers differed from our DFT code's by a mean 0.004 eV (0.6% of their mean size), and by at most 0.03."], "outcome": "In DFT a rough band between a minimum of the reactants and one of the products showed no saddle above both, so the top is the highest minimum on it.", "top_above_the_reactants_eV": {"rev-vdW-DF2": 0.15, "r²SCAN+rVV10": 0.13, "optB88-vdW": 0.16, "RPBE": 0.34, "range": "0.21 eV, 108% of their mean size (0.03 eV without RPBE)"}, "rates": {"about": "By transition-state theory, at kT/h over the highest in free energy of the top and the two sides, with no tunnelling, diffusion or count of equivalent paths. Where two fragments meet, a constant is per site, and is to be multiplied by both coverages. The adsorbate's atoms vibrate harmonically on a rigid slab, with imaginary modes and those under 50 cm⁻¹ raised to that, which understates the entropy of what is loosely bound.", "°C": [200, 300, 400], "forward": {"rev-vdW-DF2_zero_point_change_to_the_top_eV": -0.01, "rev-vdW-DF2_prefactor_over_the_top_at_300_°C_per_s": "9.6e+12", "log10_rate_constant_per_s": {"rev-vdW-DF2": [11.5, 11.8, 12.0], "r²SCAN+rVV10": [11.7, 12.0, 12.2], "optB88-vdW": [11.4, 11.7, 12.0], "RPBE": [9.4, 10.1, 10.6], "range": [2.3, 1.9, 1.6], "range_without_RPBE": [0.3, 0.3, 0.2]}}}, "in_rev-vdW-DF2": {"apart": {"Zn(C2H5)*": "Zn to 3 Rh", "RhCl(CO)2*": "Rh to 3 Rh; C to 1 Rh (×2); Cl to 2 Rh", "Rh(CO)2*": "Rh to 3 Rh; C to 1 Rh; C to 3 Rh"}, "along_the_path": {"before": {"eV_against_the_top_on_the_structures_mesh": -0.09, "parting_Rh9–Cl14_Å": 2.49, "forming_Zn1–Cl14_Å": 3.57, "bonded": "Zn to 3 Rh; Rh to 3 Rh; C to 3 Rh; C to 1 Rh; Cl to 1 Rh"}, "top": {"eV_against_the_top_on_the_structures_mesh": 0.0, "parting_Rh9–Cl14_Å": 3.39, "forming_Zn1–Cl14_Å": 2.74, "bonded": "Zn to 3 Rh; Rh to 3 Rh; C to 3 Rh; C to 1 Rh; Cl to 1 Rh"}, "after": {"eV_against_the_top_on_the_structures_mesh": 0.0, "parting_Rh9–Cl14_Å": 3.39, "forming_Zn1–Cl14_Å": 2.74, "bonded": "Zn to 3 Rh; Rh to 3 Rh; C to 3 Rh; C to 1 Rh; Cl to 1 Rh"}}, "at_the_top": {"bonds_to_the_slab_Å": {"Zn1–Rh(s)": [2.64, 2.65, 2.68], "Rh9–Rh(s)": [2.52, 2.65, 2.66], "C10–Rh(s)": [2.01, 2.03, 2.1], "C12–Rh(s)": [2.02], "Cl14–Rh(s)": [2.35]}, "own_bonds_Å": {"Zn1–C2": 1.99, "C2–C5": 1.52, "Rh9–O11": 2.17, "C10–O11": 1.24, "Rh9–C12": 1.93, "C12–O13": 1.18, "Zn1–Cl14": 2.74}, "bader_charge_e": -0.46, "bader_charges_e": {"Zn1": 0.59, "C2": -0.24, "C5": 0.04, "Rh9": 0.37, "C10": 0.56, "O11": -1.07, "C12": 0.81, "O13": -1.08, "Cl14": -0.46}, "work_function_eV": {"clean": 5.43, "with_it": 5.38}, "d_band_centre_of_the_bonded_atoms_when_clean_eV": -1.77, "largest_move_of_a_slab_atom_Å": 0.16, "wavenumbers_cm-1": "12 29 36 50 51 58 65 71 85 99 120 175 193 201 226 229 245 287 347 375 407 415 449 471 493 615 891 922 993 1101 1204 1360 1409 1438 1438 1442 1781 2910 2951 2979 2996 3017", "structure_Å": "Zn1 0.00 0.00 2.14; C2 -0.72 0.34 3.96; H3 -0.88 1.42 4.00; H4 -1.70 -0.16 3.97; C5 0.20 -0.16 5.07; H6 -0.24 0.06 6.06; H7 1.18 0.33 5.05; H8 0.37 -1.24 5.02; Rh9 5.38 -2.87 2.13; C10 6.70 -0.78 1.35; O11 6.59 -1.11 2.55; C12 4.13 -4.33 2.13; O13 3.67 -5.07 2.93; Cl14 2.46 -1.17 2.39; Rh(s) -0.08 -1.55 0.00; Rh(s) -1.40 0.82 0.01; Rh(s) 1.28 0.82 -0.01; Rh(s) 6.69 -3.90 0.05; Rh(s) 5.29 -1.54 0.00; Rh(s) 3.96 -3.91 0.16; Rh(s) 8.07 -1.56 0.07; Rh(s) 6.66 0.81 0.12; Rh(s) 2.60 -1.52 0.07"}}, "notes": ["Zn(C2H5)Cl* has no energy, as it relaxed to Zn(C2H5)* + Cl*."], "notes_on_the_results": {"doubts": ["Rh(CO)2* has a ligand that touches its Rh only by another atom than the usual C, which is 2.59 Å away."]}, "run_times": ["a search for a fragment's poses with the learned potential PET-MAD (72 atoms): 308 s on 16 vCPUs (AMD EPYC).", "a search for a step's saddles with the learned potential PET-MAD (78 atoms): 1,767 s on 16 vCPUs (Intel Xeon).", "rev-vdW-DF2 search for a saddle and its ends in our DFT code, with the learned potential PET-MAD choosing the steps, 2 runs (78 atoms): 710 to 3,452 s each on 16 vCPUs (AMD EPYC, Intel Xeon).", "rev-vdW-DF2 relaxation of a slab in our DFT code (64 atoms): 27 s on 16 vCPUs (AMD EPYC).", "rev-vdW-DF2 single point on a slab in our DFT code, with a search for lower electronic states, 3 runs (64 to 78 atoms): 18 to 634 s each on 16 vCPUs (AMD EPYC, Intel Xeon).", "r²SCAN+rVV10 single point on a slab in our DFT code, with a search for lower electronic states, 2 runs (64 to 78 atoms): 101 to 148 s each on 16 vCPUs (AMD EPYC).", "optB88-vdW single point on a slab in our DFT code, with a search for lower electronic states, 2 runs (64 to 78 atoms): 40 to 90 s each on 16 vCPUs (AMD EPYC, Intel Xeon).", "RPBE single point on a slab in our DFT code, with a search for lower electronic states, 2 runs (64 to 78 atoms): 29 to 155 s each on 16 vCPUs (AMD EPYC, Intel Xeon).", "searches for saddles and their ends with a learned potential, and not DFT (78 atoms): 29 s on one shared H100.", "rev-vdW-DF2 force constants of an adsorbate by finite differences in our DFT code, 3 runs (78 atoms): 524 to 4,115 s each on 16 vCPUs (AMD EPYC, Intel Xeon)."]}